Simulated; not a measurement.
{"series": "Wet etching by water, with 3 further water molecules: Ge–OGeH₃, with OH or Cl on the centre", "what_changes": "the number of Cl groups on the centre", "about": "These values are gathered from the members' own records, and the series may have further members that aren't given here. A pair of members is compared in the methods that have both. The methods disagree on it if two put it in opposite orders, each by more than any stated margin, and it's otherwise too close to tell if one is within that margin. Signs are counted likewise. A percentage is null where the mean size is within the margin. Agreement between methods doesn't show that they're right.", "quantities": [{"quantity": "the free-energy barrier at 25 °C, in kJ/mol, as the largest rise from the separate reactants, their complex or an intermediate", "methods_and_checks": ["Each cluster is a free molecule, whose name gives the bond that breaks after a dash, or as atoms 1 and 2 of its SMILES, and one step's rate isn't a film's etch rate. The functionals' values are def2-TZVPD single points by PySCF 2.15.1, in SMD water unless another continuum is named, on B3LYP-D4's structures, which a learned potential proposed, and with B3LYP-D4's vibrations. Any CCSD(T) is Psi4 1.11's DLPNO, with MP2's correction to the basis limit and ωB97M-V's solvation. The separate reactants are the cluster alone, and the etchant with its waters, each at 1 mol/L but for water, which is pure. Every method's barrier is along the path whose top is the lowest found by ωB97M-V, though it may start from a minimum beside that path, and every method's highest free energy is on that same path, which needn't be the lowest by the other methods. These calculations missed their check against measurements. ωB97M-V's barriers are 13 kJ/mol (17%) off on average for molecules in water, and order 49 of 53 clearly different pairs rightly, but its differences are about as far off as the measured ones are large. Against films' etch rates it's 27 kJ/mol (30%) off for Si, Ge and their compounds, and 44 (54%) too low for metals' oxides. It orders only 24 of 35 clear pairs of films rightly, and wrongly makes nitride faster than silica in dilute HF, and Ge slower than Si in H₂O₂."], "members": [{"member": "Ge(OH)₃–OGeH₃", "note": "Associative.", "ωB97M-V": 66.4, "PBE0-D3(BJ)": 61.9, "r²SCAN-D4": 48.2, "LC-ωPBE-D3(BJ)": 67.6, "ωB97M-V in C-PCM": 70.1}, {"member": "GeCl(OH)₂–OGeH₃", "note": "Associative.", "ωB97M-V": 28.2, "PBE0-D3(BJ)": 30.5, "r²SCAN-D4": 26.0, "LC-ωPBE-D3(BJ)": 32.3, "ωB97M-V in C-PCM": 22.1}, {"member": "GeCl₂(OH)–OGeH₃", "note": "Associative.", "ωB97M-V": 29.4, "PBE0-D3(BJ)": 32.3, "r²SCAN-D4": 27.7, "LC-ωPBE-D3(BJ)": 33.6, "ωB97M-V in C-PCM": 29.4}, {"member": "GeCl₃–OGeH₃", "note": "Associative. Its record lists a doubt.", "ωB97M-V": 39.3, "PBE0-D3(BJ)": 42.0, "r²SCAN-D4": 37.0, "LC-ωPBE-D3(BJ)": 43.7, "ωB97M-V in C-PCM": 38.8}], "agreement": {"margin": 4.0, "all methods": {"on_each_member's_sign": {"agree": 4, "disagree": 0}, "on_each_pair's_order": {"agree": 5, "disagree": 0, "too_close_to_tell": 1}}, "PBE0-D3(BJ) against ωB97M-V": {"on_each_member's_sign": {"agree": 4, "disagree": 0}, "on_each_pair's_order": {"agree": 5, "disagree": 0, "too_close_to_tell": 1}, "mean_difference": 0.85, "mean_absolute_difference_as_percent_of_the_mean_size": 7.6, "mean_absolute_difference_in_changes_between_members_as_percent_of_their_mean_size": 18.2}, "r²SCAN-D4 against ωB97M-V": {"on_each_member's_sign": {"agree": 4, "disagree": 0}, "on_each_pair's_order": {"agree": 5, "disagree": 0, "too_close_to_tell": 1}, "mean_difference": -6.1, "mean_absolute_difference_as_percent_of_the_mean_size": 14.9, "mean_absolute_difference_in_changes_between_members_as_percent_of_their_mean_size": 39.8}, "LC-ωPBE-D3(BJ) against ωB97M-V": {"on_each_member's_sign": {"agree": 4, "disagree": 0}, "on_each_pair's_order": {"agree": 5, "disagree": 0, "too_close_to_tell": 1}, "mean_difference": 3.47, "mean_absolute_difference_as_percent_of_the_mean_size": 8.5, "mean_absolute_difference_in_changes_between_members_as_percent_of_their_mean_size": 7.8}, "ωB97M-V in C-PCM against ωB97M-V": {"on_each_member's_sign": {"agree": 4, "disagree": 0}, "on_each_pair's_order": {"agree": 5, "disagree": 0, "too_close_to_tell": 1}, "mean_difference": -0.725, "mean_absolute_difference_as_percent_of_the_mean_size": 6.3, "mean_absolute_difference_in_changes_between_members_as_percent_of_their_mean_size": 24.0}}}, {"quantity": "the path's highest free energy above the separate reactants at 25 °C, in kJ/mol", "methods_and_checks": ["Each cluster is a free molecule, whose name gives the bond that breaks after a dash, or as atoms 1 and 2 of its SMILES, and one step's rate isn't a film's etch rate. The functionals' values are def2-TZVPD single points by PySCF 2.15.1, in SMD water unless another continuum is named, on B3LYP-D4's structures, which a learned potential proposed, and with B3LYP-D4's vibrations. Any CCSD(T) is Psi4 1.11's DLPNO, with MP2's correction to the basis limit and ωB97M-V's solvation. The separate reactants are the cluster alone, and the etchant with its waters, each at 1 mol/L but for water, which is pure. Every method's barrier is along the path whose top is the lowest found by ωB97M-V, though it may start from a minimum beside that path, and every method's highest free energy is on that same path, which needn't be the lowest by the other methods. These calculations missed their check against measurements. ωB97M-V's barriers are 13 kJ/mol (17%) off on average for molecules in water, and order 49 of 53 clearly different pairs rightly, but its differences are about as far off as the measured ones are large. Against films' etch rates it's 27 kJ/mol (30%) off for Si, Ge and their compounds, and 44 (54%) too low for metals' oxides. It orders only 24 of 35 clear pairs of films rightly, and wrongly makes nitride faster than silica in dilute HF, and Ge slower than Si in H₂O₂."], "members": [{"member": "Ge(OH)₃–OGeH₃", "ωB97M-V": 66.4, "PBE0-D3(BJ)": 61.9, "r²SCAN-D4": 48.2, "LC-ωPBE-D3(BJ)": 67.6, "ωB97M-V in C-PCM": 70.1}, {"member": "GeCl(OH)₂–OGeH₃", "ωB97M-V": 28.2, "PBE0-D3(BJ)": 30.5, "r²SCAN-D4": 26.0, "LC-ωPBE-D3(BJ)": 32.3, "ωB97M-V in C-PCM": 22.1}, {"member": "GeCl₂(OH)–OGeH₃", "ωB97M-V": 29.4, "PBE0-D3(BJ)": 32.3, "r²SCAN-D4": 27.7, "LC-ωPBE-D3(BJ)": 33.6, "ωB97M-V in C-PCM": 29.4}, {"member": "GeCl₃–OGeH₃", "ωB97M-V": 39.3, "PBE0-D3(BJ)": 42.0, "r²SCAN-D4": 37.0, "LC-ωPBE-D3(BJ)": 43.7, "ωB97M-V in C-PCM": 38.8}], "agreement": {"margin": 4.0, "all methods": {"on_each_member's_sign": {"agree": 4, "disagree": 0}, "on_each_pair's_order": {"agree": 5, "disagree": 0, "too_close_to_tell": 1}}, "PBE0-D3(BJ) against ωB97M-V": {"on_each_member's_sign": {"agree": 4, "disagree": 0}, "on_each_pair's_order": {"agree": 5, "disagree": 0, "too_close_to_tell": 1}, "mean_difference": 0.85, "mean_absolute_difference_as_percent_of_the_mean_size": 7.6, "mean_absolute_difference_in_changes_between_members_as_percent_of_their_mean_size": 18.2}, "r²SCAN-D4 against ωB97M-V": {"on_each_member's_sign": {"agree": 4, "disagree": 0}, "on_each_pair's_order": {"agree": 5, "disagree": 0, "too_close_to_tell": 1}, "mean_difference": -6.1, "mean_absolute_difference_as_percent_of_the_mean_size": 14.9, "mean_absolute_difference_in_changes_between_members_as_percent_of_their_mean_size": 39.8}, "LC-ωPBE-D3(BJ) against ωB97M-V": {"on_each_member's_sign": {"agree": 4, "disagree": 0}, "on_each_pair's_order": {"agree": 5, "disagree": 0, "too_close_to_tell": 1}, "mean_difference": 3.47, "mean_absolute_difference_as_percent_of_the_mean_size": 8.5, "mean_absolute_difference_in_changes_between_members_as_percent_of_their_mean_size": 7.8}, "ωB97M-V in C-PCM against ωB97M-V": {"on_each_member's_sign": {"agree": 4, "disagree": 0}, "on_each_pair's_order": {"agree": 5, "disagree": 0, "too_close_to_tell": 1}, "mean_difference": -0.725, "mean_absolute_difference_as_percent_of_the_mean_size": 6.3, "mean_absolute_difference_in_changes_between_members_as_percent_of_their_mean_size": 24.0}}}, {"quantity": "the free energy of the whole reaction with the neutral reagent, between separate molecules with no explicit water at 25 °C, in kJ/mol", "methods_and_checks": ["Each cluster is a free molecule, whose name gives the bond that breaks after a dash, or as atoms 1 and 2 of its SMILES, and one step's rate isn't a film's etch rate. The functionals' values are def2-TZVPD single points by PySCF 2.15.1, in SMD water unless another continuum is named, on B3LYP-D4's structures, which a learned potential proposed, and with B3LYP-D4's vibrations. Any CCSD(T) is Psi4 1.11's DLPNO, with MP2's correction to the basis limit and ωB97M-V's solvation. The separate reactants are the cluster alone, and the etchant with its waters, each at 1 mol/L but for water, which is pure.", "Against eight measured equilibria, ωB97M-V's net reactions are 28 kJ/mol (109%) too favourable for the four in which HF replaces a borate's OH, and 6 (47%) off on average for the rest."], "members": [{"member": "Ge(OH)₃–OGeH₃", "ωB97M-V": -1.4, "PBE0-D3(BJ)": -2.0, "r²SCAN-D4": -2.5, "LC-ωPBE-D3(BJ)": -0.4, "CCSD(T)": 0.4, "ωB97M-V in C-PCM": 0.5}, {"member": "GeCl(OH)₂–OGeH₃", "ωB97M-V": -1.9, "PBE0-D3(BJ)": -2.5, "r²SCAN-D4": -3.3, "LC-ωPBE-D3(BJ)": -0.6, "CCSD(T)": -0.1, "ωB97M-V in C-PCM": 0.4}, {"member": "GeCl₂(OH)–OGeH₃", "ωB97M-V": -0.3, "PBE0-D3(BJ)": -1.0, "r²SCAN-D4": -2.5, "LC-ωPBE-D3(BJ)": 1.0, "CCSD(T)": 1.7, "ωB97M-V in C-PCM": 0.9}, {"member": "GeCl₃–OGeH₃", "ωB97M-V": 4.1, "PBE0-D3(BJ)": 3.7, "r²SCAN-D4": 2.0, "LC-ωPBE-D3(BJ)": 5.3, "CCSD(T)": 6.4, "ωB97M-V in C-PCM": 4.3}], "agreement": {"margin": 4.0, "all methods": {"on_each_member's_sign": {"agree": 0, "disagree": 0, "too_close_to_tell": 4}, "on_each_pair's_order": {"agree": 0, "disagree": 0, "too_close_to_tell": 6}}, "PBE0-D3(BJ) against ωB97M-V": {"on_each_member's_sign": {"agree": 0, "disagree": 0, "too_close_to_tell": 4}, "on_each_pair's_order": {"agree": 3, "disagree": 0, "too_close_to_tell": 3}, "mean_difference": -0.575, "mean_absolute_difference_as_percent_of_the_mean_size": null, "mean_absolute_difference_in_changes_between_members_as_percent_of_their_mean_size": null}, "r²SCAN-D4 against ωB97M-V": {"on_each_member's_sign": {"agree": 0, "disagree": 0, "too_close_to_tell": 4}, "on_each_pair's_order": {"agree": 3, "disagree": 0, "too_close_to_tell": 3}, "mean_difference": -1.7, "mean_absolute_difference_as_percent_of_the_mean_size": null, "mean_absolute_difference_in_changes_between_members_as_percent_of_their_mean_size": null}, "LC-ωPBE-D3(BJ) against ωB97M-V": {"on_each_member's_sign": {"agree": 1, "disagree": 0, "too_close_to_tell": 3}, "on_each_pair's_order": {"agree": 3, "disagree": 0, "too_close_to_tell": 3}, "mean_difference": 1.2, "mean_absolute_difference_as_percent_of_the_mean_size": null, "mean_absolute_difference_in_changes_between_members_as_percent_of_their_mean_size": null}, "CCSD(T) against ωB97M-V": {"on_each_member's_sign": {"agree": 1, "disagree": 0, "too_close_to_tell": 3}, "on_each_pair's_order": {"agree": 3, "disagree": 0, "too_close_to_tell": 3}, "mean_difference": 1.98, "mean_absolute_difference_as_percent_of_the_mean_size": null, "mean_absolute_difference_in_changes_between_members_as_percent_of_their_mean_size": null}, "ωB97M-V in C-PCM against ωB97M-V": {"on_each_member's_sign": {"agree": 1, "disagree": 0, "too_close_to_tell": 3}, "on_each_pair's_order": {"agree": 0, "disagree": 0, "too_close_to_tell": 6}, "mean_difference": 1.4, "mean_absolute_difference_as_percent_of_the_mean_size": null, "mean_absolute_difference_in_changes_between_members_as_percent_of_their_mean_size": null}}}]}